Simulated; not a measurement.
{"material": "amorphous B₀.₈Ta₀.₂O₁.₇ on GaN", "family": "amorphous insulators on GaN and silicon carbide", "design": {"channel": "GaN", "host": "B", "guest": "Ta", "share": 0.2, "nitrogen": 0}, "what": "one periodic stack of amorphous B₀.₈Ta₀.₂O₁.₇ and GaN(0001), with two interfaces", "formula": "Ga120Ta9B37H18N120O87", "method": "Quenched from the melt with the learned potential PET-MAD, and partly relaxed in r²SCAN with the channel's inner planes held. The barriers use this stack's line-up, HSE06 edges for the channel, and dielectric-dependent PBE0 edges for the vibrating glass. The channel is two mirrored halves, whose backs are capped with hydrogen and face each other across a gap.", "check_against_measurements": {"summary": "Barriers for holes were compared with 18 photoemission values from three groups, mostly of simple oxides on GaN. A change of insulator within one group's values was 0.63 eV off, against 1.03 eV for predicting no change, but among the metal oxides alone it was hardly better than predicting no change. Barriers for electrons failed the same check (1.6 eV off, no better than no change), and oxynitrides, the interface's own dipole and the other properties are unchecked.", "properties": {"barrier for holes": {"bar": "missed, with an error in a change of 0.63 eV, where 0.5 was allowed and predicting no change gives 1.03", "least_change_taken_as_resolved": "0.65 eV"}}, "failed": {"barrier for electrons": "an error in a change of 1.63 eV, against a bar of 0.50 and 1.60 for predicting no change"}}, "known_limit": "Against 12 measured cases on GaN and SiC, ten of this method's conduction edges were within about 0.8 eV, as often high as low. MgO's was about 3 eV too low, and that of an oxide of Al and Ti 1.5 eV too high. So a change in the barrier for electrons between insulators was no better than predicting none.", "caveats": ["By our own rule, a cell is partly crystallised if its cations' strongest Bragg peak is over half a perfect crystal's. Glassy ones have 0.15 to 0.4 of it, and some lie between.", "The hybrid's gaps of these glasses can miss those of real films by about 2 eV either way. Silica's is 9.9 eV against a measured 8.9 (Afanas'ev and Stesmans, 2000), and MgO's barriers on GaN are 2.3 eV for holes and 0.1 for electrons, against a measured 1.2 and 2.8 (Supardan and colleagues, 2019)."], "quench_ps": 13.8, "partly_crystallised": false, "strongest_bragg_peak_of_the_cations": 0.179, "barriers_ev": {"electrons": 2.623, "holes": 1.75}, "r2scan_gap_at_one_k_point_ev": 1.958, "largest_force_left_ev_angstrom": 0.106, "structure_from_learned_potential": {"lattice_angstrom": [[9.567, 5.524, 0.0], [-9.567, 5.524, 0.0], [0.0, 0.0, 47.745]], "sites_fractional": [["Ga", 0.0031, 0.4986, 0.5867], ["Ga", 0.165, 0.8314, 0.5871], ["Ga", 0.9902, 0.9971, 0.5889], ["Ga", 0.1744, 0.3294, 0.5883], ["Ga", 0.3405, 0.6727, 0.5894], ["Ga", 0.3224, 0.1571, 0.5853], ["Ga", 0.5066, 0.5033, 0.5838], ["Ga", 0.6625, 0.8342, 0.586], ["Ga", 0.5035, 0.0087, 0.588], ["Ga", 0.6699, 0.3326, 0.5851], ["Ga", 0.8203, 0.6533, 0.5877], ["Ga", 0.8373, 0.1641, 0.5879], ["N", 0.1709, 0.667, 0.575], ["N", 0.3332, 0.9984, 0.5734], ["N", 0.159, 0.159, 0.5729], ["N", 0.3369, 0.5022, 0.5749], ["N", 0.4986, 0.8411, 0.5739], ["N", 0.4954, 0.3283, 0.5752], ["N", 0.6664, 0.6692, 0.5721], ["N", 0.8289, 0.9962, 0.5728], ["N", 0.6727, 0.169, 0.5737], ["N", 0.8347, 0.4977, 0.5729], ["N", 0.991, 0.8263, 0.5764], ["N", 0.0075, 0.3325, 0.5753], ["Ga", 0.1679, 0.667, 0.5338], ["Ga", 0.3338, 0.9993, 0.5329], ["Ga", 0.1646, 0.1654, 0.5328], ["Ga", 0.3328, 0.5006, 0.5334], ["Ga", 0.4995, 0.8345, 0.5334], ["Ga", 0.4991, 0.3322, 0.5328], ["Ga", 0.6676, 0.6681, 0.5321], ["Ga", 0.8331, 0.9996, 0.5329], ["Ga", 0.6677, 0.1659, 0.5331], ["Ga", 0.8342, 0.5004, 0.5326], ["Ga", 0.9984, 0.8329, 0.5343], ["Ga", 0.0009, 0.3327, 0.5338], ["N", 0.0, 0.5, 0.5199], ["N", 0.1667, 0.8333, 0.5199], ["N", 0.0, 0.0, 0.5199], ["N", 0.1667, 0.3333, 0.5199], ["N", 0.3333, 0.6667, 0.5199], ["N", 0.3333, 0.1667, 0.5199], ["N", 0.5, 0.5, 0.5199], ["N", 0.6667, 0.8333, 0.5199], ["N", 0.5, 0.0, 0.5199], ["N", 0.6667, 0.3333, 0.5199], ["N", 0.8333, 0.6667, 0.5199], ["N", 0.8333, 0.1667, 0.5199], ["Ga", 0.0, 0.5, 0.4789], ["Ga", 0.1667, 0.8333, 0.4789], ["Ga", 0.0, 0.0, 0.4789], ["Ga", 0.1667, 0.3333, 0.4789], ["Ga", 0.3333, 0.6667, 0.4789], ["Ga", 0.3333, 0.1667, 0.4789], ["Ga", 0.5, 0.5, 0.4789], ["Ga", 0.6667, 0.8333, 0.4789], ["Ga", 0.5, 0.0, 0.4789], ["Ga", 0.6667, 0.3333, 0.4789], ["Ga", 0.8333, 0.6667, 0.4789], ["Ga", 0.8333, 0.1667, 0.4789], ["N", 0.1667, 0.6667, 0.4655], ["N", 0.3333, 1.0, 0.4655], ["N", 0.1667, 0.1667, 0.4655], ["N", 0.3333, 0.5, 0.4655], ["N", 0.5, 0.8333, 0.4655], ["N", 0.5, 0.3333, 0.4655], ["N", 0.6667, 0.6667, 0.4655], ["N", 0.8333, 1.0, 0.4655], ["N", 0.6667, 0.1667, 0.4655], ["N", 0.8333, 0.5, 0.4655], ["N", 0.0, 0.8333, 0.4655], ["N", 1.0, 0.3333, 0.4655], ["Ga", 0.1667, 0.6667, 0.4245], ["Ga", 0.3333, 1.0, 0.4245], ["Ga", 0.1667, 0.1667, 0.4245], ["Ga", 0.3333, 0.5, 0.4245], ["Ga", 0.5, 0.8333, 0.4245], ["Ga", 0.5, 0.3333, 0.4245], ["Ga", 0.6667, 0.6667, 0.4245], ["Ga", 0.8333, 1.0, 0.4245], ["Ga", 0.6667, 0.1667, 0.4245], ["Ga", 0.8333, 0.5, 0.4245], ["Ga", 0.0, 0.8333, 0.4245], ["Ga", 1.0, 0.3333, 0.4245], ["N", 0.0, 0.5, 0.4111], ["N", 0.1667, 0.8333, 0.4111], ["N", 0.0, 0.0, 0.4111], ["N", 0.1667, 0.3333, 0.4111], ["N", 0.3333, 0.6667, 0.4111], ["N", 0.3333, 0.1667, 0.4111], ["N", 0.5, 0.5, 0.4111], ["N", 0.6667, 0.8333, 0.4111], ["N", 0.5, 0.0, 0.4111], ["N", 0.6667, 0.3333, 0.4111], ["N", 0.8333, 0.6667, 0.4111], ["N", 0.8333, 0.1667, 0.4111], ["Ga", 0.0, 0.5, 0.3701], ["Ga", 0.1667, 0.8333, 0.3701], ["Ga", 0.0, 0.0, 0.3701], ["Ga", 0.1667, 0.3333, 0.3701], ["Ga", 0.3333, 0.6667, 0.3701], ["Ga", 0.3333, 0.1667, 0.3701], ["Ga", 0.5, 0.5, 0.3701], ["Ga", 0.6667, 0.8333, 0.3701], ["Ga", 0.5, 0.0, 0.3701], ["Ga", 0.6667, 0.3333, 0.3701], ["Ga", 0.8333, 0.6667, 0.3701], ["Ga", 0.8333, 0.1667, 0.3701], ["N", 0.1667, 0.6667, 0.3567], ["N", 0.3333, 1.0, 0.3567], ["N", 0.1667, 0.1667, 0.3567], ["N", 0.3333, 0.5, 0.3567], ["N", 0.5, 0.8333, 0.3567], ["N", 0.5, 0.3333, 0.3567], ["N", 0.6667, 0.6667, 0.3567], ["N", 0.8333, 1.0, 0.3567], ["N", 0.6667, 0.1667, 0.3567], ["N", 0.8333, 0.5, 0.3567], ["N", 0.0, 0.8333, 0.3567], ["N", 1.0, 0.3333, 0.3567], ["H", 0.3333, 1.0, 0.3353], ["H", 0.1667, 0.1667, 0.3353], ["H", 0.3333, 0.5, 0.3353], ["H", 0.5, 0.8333, 0.3353], ["H", 0.6667, 0.6667, 0.3353], ["H", 0.6667, 0.1667, 0.3353], ["H", 0.8333, 0.5, 0.3353], ["H", 0.0, 0.8333, 0.3353], ["H", 1.0, 0.3333, 0.3353], ["Ga", 0.9959, 0.4992, 0.9995], ["Ga", 0.1669, 0.8339, 0.001], ["Ga", 0.0051, 0.003, 0.9994], ["Ga", 0.1707, 0.3374, 0.003], ["Ga", 0.3387, 0.6696, 0.9973], ["Ga", 0.3348, 0.1683, 0.0001], ["Ga", 0.4988, 0.5015, 0.9992], ["Ga", 0.6683, 0.8293, 0.0001], ["Ga", 0.5002, 0.0062, 0.0022], ["Ga", 0.6693, 0.3344, 0.0028], ["Ga", 0.8321, 0.6705, 0.0007], ["Ga", 0.8367, 0.166, 0.0007], ["N", 0.1677, 0.6652, 0.0116], ["N", 0.3315, 0.0006, 0.0147], ["N", 0.1684, 0.1686, 0.0145], ["N", 0.3349, 0.5048, 0.014], ["N", 0.5037, 0.8387, 0.0125], ["N", 0.5014, 0.3345, 0.0129], ["N", 0.6638, 0.6638, 0.0149], ["N", 0.8357, 0.999, 0.0128], ["N", 0.6738, 0.169, 0.0147], ["N", 0.8333, 0.504, 0.0141], ["N", 0.001, 0.8359, 0.0137], ["N", 0.9991, 0.3345, 0.0136], ["Ga", 0.1675, 0.6662, 0.0534], ["Ga", 0.3328, 0.0003, 0.0549], ["Ga", 0.1667, 0.1663, 0.0547], ["Ga", 0.3344, 0.5017, 0.0543], ["Ga", 0.5004, 0.8334, 0.0538], ["Ga", 0.4996, 0.3339, 0.0541], ["Ga", 0.6661, 0.6659, 0.0547], ["Ga", 0.8337, 0.9994, 0.054], ["Ga", 0.668, 0.1667, 0.0551], ["Ga", 0.8338, 0.5013, 0.0546], ["Ga", 0.0, 0.8339, 0.0543], ["Ga", 0.9995, 0.3336, 0.0545], ["N", 0.0, 0.5, 0.0678], ["N", 0.1667, 0.8333, 0.0678], ["N", 0.0, 0.0, 0.0678], ["N", 0.1667, 0.3333, 0.0678], ["N", 0.3333, 0.6667, 0.0678], ["N", 0.3333, 0.1667, 0.0678], ["N", 0.5, 0.5, 0.0678], ["N", 0.6667, 0.8333, 0.0678], ["N", 0.5, 0.0, 0.0678], ["N", 0.6667, 0.3333, 0.0678], ["N", 0.8333, 0.6667, 0.0678], ["N", 0.8333, 0.1667, 0.0678], ["Ga", 0.0, 0.5, 0.1088], ["Ga", 0.1667, 0.8333, 0.1088], ["Ga", 0.0, 0.0, 0.1088], ["Ga", 0.1667, 0.3333, 0.1088], ["Ga", 0.3333, 0.6667, 0.1088], ["Ga", 0.3333, 0.1667, 0.1088], ["Ga", 0.5, 0.5, 0.1088], ["Ga", 0.6667, 0.8333, 0.1088], ["Ga", 0.5, 0.0, 0.1088], ["Ga", 0.6667, 0.3333, 0.1088], ["Ga", 0.8333, 0.6667, 0.1088], ["Ga", 0.8333, 0.1667, 0.1088], ["N", 0.1667, 0.6667, 0.1222], ["N", 0.3333, 1.0, 0.1222], ["N", 0.1667, 0.1667, 0.1222], ["N", 0.3333, 0.5, 0.1222], ["N", 0.5, 0.8333, 0.1222], ["N", 0.5, 0.3333, 0.1222], ["N", 0.6667, 0.6667, 0.1222], ["N", 0.8333, 1.0, 0.1222], ["N", 0.6667, 0.1667, 0.1222], ["N", 0.8333, 0.5, 0.1222], ["N", 0.0, 0.8333, 0.1222], ["N", 1.0, 0.3333, 0.1222], ["Ga", 0.1667, 0.6667, 0.1632], ["Ga", 0.3333, 1.0, 0.1632], ["Ga", 0.1667, 0.1667, 0.1632], ["Ga", 0.3333, 0.5, 0.1632], ["Ga", 0.5, 0.8333, 0.1632], ["Ga", 0.5, 0.3333, 0.1632], ["Ga", 0.6667, 0.6667, 0.1632], ["Ga", 0.8333, 1.0, 0.1632], ["Ga", 0.6667, 0.1667, 0.1632], ["Ga", 0.8333, 0.5, 0.1632], ["Ga", 0.0, 0.8333, 0.1632], ["Ga", 1.0, 0.3333, 0.1632], ["N", 0.0, 0.5, 0.1766], ["N", 0.1667, 0.8333, 0.1766], ["N", 0.0, 0.0, 0.1766], ["N", 0.1667, 0.3333, 0.1766], ["N", 0.3333, 0.6667, 0.1766], ["N", 0.3333, 0.1667, 0.1766], ["N", 0.5, 0.5, 0.1766], ["N", 0.6667, 0.8333, 0.1766], ["N", 0.5, 0.0, 0.1766], ["N", 0.6667, 0.3333, 0.1766], ["N", 0.8333, 0.6667, 0.1766], ["N", 0.8333, 0.1667, 0.1766], ["Ga", 0.0, 0.5, 0.2176], ["Ga", 0.1667, 0.8333, 0.2176], ["Ga", 0.0, 0.0, 0.2176], ["Ga", 0.1667, 0.3333, 0.2176], ["Ga", 0.3333, 0.6667, 0.2176], ["Ga", 0.3333, 0.1667, 0.2176], ["Ga", 0.5, 0.5, 0.2176], ["Ga", 0.6667, 0.8333, 0.2176], ["Ga", 0.5, 0.0, 0.2176], ["Ga", 0.6667, 0.3333, 0.2176], ["Ga", 0.8333, 0.6667, 0.2176], ["Ga", 0.8333, 0.1667, 0.2176], ["N", 0.1667, 0.6667, 0.231], ["N", 0.3333, 1.0, 0.231], ["N", 0.1667, 0.1667, 0.231], ["N", 0.3333, 0.5, 0.231], ["N", 0.5, 0.8333, 0.231], ["N", 0.5, 0.3333, 0.231], ["N", 0.6667, 0.6667, 0.231], ["N", 0.8333, 1.0, 0.231], ["N", 0.6667, 0.1667, 0.231], ["N", 0.8333, 0.5, 0.231], ["N", 0.0, 0.8333, 0.231], ["N", 1.0, 0.3333, 0.231], ["H", 0.3333, 1.0, 0.2524], ["H", 0.1667, 0.1667, 0.2524], ["H", 0.3333, 0.5, 0.2524], ["H", 0.5, 0.8333, 0.2524], ["H", 0.6667, 0.6667, 0.2524], ["H", 0.6667, 0.1667, 0.2524], ["H", 0.8333, 0.5, 0.2524], ["H", 0.0, 0.8333, 0.2524], ["H", 1.0, 0.3333, 0.2524], ["O", 0.9491, 0.4822, 0.9622], ["Ta", 0.1738, 0.4038, 0.8935], ["O", 0.2459, 0.2136, 0.6668], ["O", 0.5589, 0.8203, 0.9124], ["O", 0.5303, 0.7593, 0.6667], ["O", 0.0333, 0.0357, 0.9603], ["O", 0.6739, 0.6668, 0.9248], ["O", 0.8239, 0.6845, 0.9629], ["Ta", 0.9209, 0.9172, 0.8186], ["O", 0.5316, 0.1969, 0.6666], ["O", 0.156, 0.3357, 0.9646], ["O", 0.8347, 0.1398, 0.6253], ["B", 0.8122, 0.4063, 0.8556], ["O", 0.508, 0.325, 0.7047], ["Ta", 0.7006, 0.8471, 0.6863], ["O", 0.1088, 0.7215, 0.8623], ["O", 0.0117, 0.3581, 0.8019], ["B", 0.7129, 0.4795, 0.8146], ["O", 0.853, 0.1504, 0.9599], ["B", 0.548, 0.3192, 0.6783], ["B", 0.7652, 0.0991, 0.9365], ["O", 0.2019, 0.979, 0.6668], ["O", 0.1267, 0.1394, 0.7485], ["B", 0.2105, 0.9751, 0.6387], ["O", 0.3115, 0.1696, 0.962], ["Ta", 0.0507, 0.199, 0.9402], ["O", 0.3789, 0.6895, 0.9599], ["B", 0.7773, 0.6851, 0.6997], ["B", 0.9034, 0.5562, 0.694], ["B", 0.2531, 0.1938, 0.7615], ["O", 0.6731, 0.9406, 0.7174], ["B", 0.6157, 0.1752, 0.9535], ["B", 0.376, 0.9464, 0.8963], ["O", 0.1664, 0.7734, 0.794], ["O", 0.5327, 0.9583, 0.8341], ["B", 0.2935, 0.7814, 0.7916], ["O", 0.9792, 0.5075, 0.6233], ["O", 0.6955, 0.5524, 0.6182], ["O", 0.2127, 0.9903, 0.8673], ["O", 0.1626, 0.5648, 0.8847], ["O", 0.9114, 0.8316, 0.8562], ["B", 0.5119, 0.7485, 0.6377], ["O", 0.605, 0.4394, 0.6624], ["O", 0.1335, 0.422, 0.7101], ["O", 0.1779, 0.8605, 0.6246], ["O", 0.3744, 0.2647, 0.7462], ["O", 0.827, 0.7742, 0.677], ["B", 0.7481, 0.983, 0.7415], ["O", 0.3527, 0.1538, 0.8328], ["O", 0.2876, 0.1154, 0.7071], ["B", 0.6483, 0.6657, 0.815], ["O", 0.7896, 0.021, 0.9176], ["O", 0.9697, 0.0844, 0.8392], ["B", 0.3892, 0.236, 0.7192], ["B", 0.5626, 0.9754, 0.8619], ["O", 0.2425, 0.3199, 0.6234], ["O", 0.8073, 0.4916, 0.8748], ["Ta", 0.6025, 0.0271, 0.7969], ["O", 0.9855, 0.5165, 0.7084], ["O", 0.9418, 0.6699, 0.9064], ["O", 0.5179, 0.6122, 0.8045], ["B", 0.0598, 0.4647, 0.6943], ["O", 0.1717, 0.8609, 0.9629], ["B", 0.8749, 0.0544, 0.6381], ["O", 0.4807, 0.5111, 0.9619], ["B", 0.7056, 0.3258, 0.7828], ["O", 0.428, 0.3738, 0.8147], ["O", 0.6983, 0.3161, 0.963], ["O", 0.4877, 0.0136, 0.8791], ["O", 0.5047, 0.0853, 0.9678], ["O", 0.2624, 0.1725, 0.7892], ["O", 0.6716, 0.9649, 0.8731], ["B", 0.1909, 0.6968, 0.8801], ["O", 0.801, 0.4335, 0.9219], ["O", 0.0592, 0.4589, 0.6658], ["O", 0.8212, 0.0064, 0.6645], ["B", 0.8534, 0.5332, 0.9017], ["Ta", 0.2111, 0.0091, 0.9405], ["B", 0.9812, 0.5028, 0.651], ["B", 0.2727, 0.5536, 0.7788], ["O", 0.6656, 0.1333, 0.9315], ["O", 0.8873, 0.0228, 0.7392], ["O", 0.3511, 0.0195, 0.9165], ["O", 0.828, 0.6006, 0.7083], ["O", 0.8294, 0.3474, 0.7724], ["O", 0.6867, 0.9893, 0.7662], ["Ta", 0.9512, 0.2467, 0.8348], ["B", 0.2414, 0.031, 0.841], ["O", 0.9673, 0.0186, 0.6262], ["O", 0.6488, 0.32, 0.6256], ["O", 0.8956, 0.5414, 0.6652], ["O", 0.6826, 0.4356, 0.7873], ["O", 0.6769, 0.6991, 0.7135], ["Ta", 0.0337, 0.8266, 0.8811], ["B", 0.5635, 0.185, 0.6393], ["O", 0.704, 0.5885, 0.8251], ["O", 0.6346, 0.8023, 0.6231], ["O", 0.2923, 0.8031, 0.8956], ["O", 0.3812, 0.6867, 0.6265], ["B", 0.7352, 0.7169, 0.95], ["O", 0.7798, 0.1289, 0.8159], ["B", 0.1243, 0.4321, 0.7385], ["O", 0.412, 0.9007, 0.7853], ["B", 0.661, 0.4486, 0.6367], ["O", 0.2614, 0.1115, 0.6244], ["O", 0.1303, 0.3377, 0.8566], ["O", 0.0671, 0.9447, 0.9123], ["B", 0.2418, 0.2183, 0.6384], ["O", 0.9566, 0.7834, 0.7971], ["O", 0.9623, 0.0288, 0.7857], ["B", 0.8284, 0.4221, 0.9487], ["B", 0.0919, 0.8304, 0.8032], ["Ta", 0.4876, 0.6446, 0.9355], ["O", 0.8709, 0.3227, 0.8595], ["O", 0.225, 0.5465, 0.7521], ["B", 0.9495, 0.346, 0.7761], ["O", 0.2989, 0.4496, 0.7873], ["O", 0.1391, 0.949, 0.8206], ["O", 0.5114, 0.067, 0.625], ["O", 0.1796, 0.2354, 0.9119], ["B", 0.4142, 0.4768, 0.8024], ["B", 0.9923, 0.0647, 0.7584], ["B", 0.3485, 0.2332, 0.8114], ["O", 0.2973, 0.6605, 0.7958], ["O", 0.7598, 0.4036, 0.8294], ["B", 0.6689, 0.9289, 0.901], ["O", 0.7261, 0.8095, 0.8151], ["O", 0.0111, 0.331, 0.7526], ["B", 0.243, 0.1015, 0.6805], ["O", 0.0116, 0.3227, 0.9161], ["O", 0.6777, 0.7954, 0.9625], ["O", 0.5985, 0.19, 0.7867], ["O", 0.3588, 0.5191, 0.9081]]}, "structure_after_r2scan": {"lattice_angstrom": [[9.567, 5.524, 0.0], [-9.567, 5.524, 0.0], [0.0, 0.0, 47.745]], "sites_fractional": [["Ga", 0.001, 0.5001, 0.5871], ["Ga", 0.1645, 0.8318, 0.5876], ["Ga", 0.991, 0.9988, 0.5887], ["Ga", 0.1764, 0.3317, 0.5883], ["Ga", 0.3409, 0.6724, 0.5892], ["Ga", 0.3226, 0.1579, 0.5853], ["Ga", 0.5109, 0.5039, 0.5863], ["Ga", 0.6623, 0.8354, 0.5866], ["Ga", 0.5029, 0.0079, 0.588], ["Ga", 0.6672, 0.3316, 0.5849], ["Ga", 0.8189, 0.6538, 0.5869], ["Ga", 0.8381, 0.166, 0.5879], ["N", 0.1702, 0.6674, 0.5753], ["N", 0.3327, 0.9984, 0.5736], ["N", 0.1597, 0.1603, 0.5729], ["N", 0.3405, 0.5034, 0.5753], ["N", 0.4987, 0.8413, 0.5738], ["N", 0.4943, 0.3277, 0.5746], ["N", 0.6661, 0.6716, 0.5723], ["N", 0.8291, 0.9978, 0.5731], ["N", 0.6727, 0.1692, 0.5738], ["N", 0.8313, 0.4973, 0.5727], ["N", 0.9912, 0.8273, 0.5764], ["N", 0.0084, 0.3354, 0.5756], ["Ga", 0.168, 0.6671, 0.5339], ["Ga", 0.3338, 0.9994, 0.533], ["Ga", 0.1648, 0.1657, 0.5328], ["Ga", 0.3341, 0.5009, 0.5339], ["Ga", 0.4997, 0.8346, 0.5334], ["Ga", 0.4987, 0.3326, 0.533], ["Ga", 0.6671, 0.6682, 0.5323], ["Ga", 0.8328, 0.9995, 0.5331], ["Ga", 0.6676, 0.166, 0.5331], ["Ga", 0.8335, 0.5002, 0.5324], ["Ga", 0.9984, 0.8329, 0.5343], ["Ga", 0.0013, 0.3334, 0.534], ["N", 0.0, 0.5, 0.5199], ["N", 0.1667, 0.8333, 0.5199], ["N", 0.0, 0.0, 0.5199], ["N", 0.1667, 0.3333, 0.5199], ["N", 0.3333, 0.6667, 0.5199], ["N", 0.3333, 0.1667, 0.5199], ["N", 0.5, 0.5, 0.5199], ["N", 0.6667, 0.8333, 0.5199], ["N", 0.5, 0.0, 0.5199], ["N", 0.6667, 0.3333, 0.5199], ["N", 0.8333, 0.6667, 0.5199], ["N", 0.8333, 0.1667, 0.5199], ["Ga", 0.0, 0.5, 0.4789], ["Ga", 0.1667, 0.8333, 0.4789], ["Ga", 0.0, 0.0, 0.4789], ["Ga", 0.1667, 0.3333, 0.4789], ["Ga", 0.3333, 0.6667, 0.4789], ["Ga", 0.3333, 0.1667, 0.4789], ["Ga", 0.5, 0.5, 0.4789], ["Ga", 0.6667, 0.8333, 0.4789], ["Ga", 0.5, 0.0, 0.4789], ["Ga", 0.6667, 0.3333, 0.4789], ["Ga", 0.8333, 0.6667, 0.4789], ["Ga", 0.8333, 0.1667, 0.4789], ["N", 0.1667, 0.6667, 0.4655], ["N", 0.3333, 1.0, 0.4655], ["N", 0.1667, 0.1667, 0.4655], ["N", 0.3333, 0.5, 0.4655], ["N", 0.5, 0.8333, 0.4655], ["N", 0.5, 0.3333, 0.4655], ["N", 0.6667, 0.6667, 0.4655], ["N", 0.8333, 1.0, 0.4655], ["N", 0.6667, 0.1667, 0.4655], ["N", 0.8333, 0.5, 0.4655], ["N", 0.0, 0.8333, 0.4655], ["N", 1.0, 0.3333, 0.4655], ["Ga", 0.1667, 0.6667, 0.4245], ["Ga", 0.3333, 1.0, 0.4245], ["Ga", 0.1667, 0.1667, 0.4245], ["Ga", 0.3333, 0.5, 0.4245], ["Ga", 0.5, 0.8333, 0.4245], ["Ga", 0.5, 0.3333, 0.4245], ["Ga", 0.6667, 0.6667, 0.4245], ["Ga", 0.8333, 1.0, 0.4245], ["Ga", 0.6667, 0.1667, 0.4245], ["Ga", 0.8333, 0.5, 0.4245], ["Ga", 0.0, 0.8333, 0.4245], ["Ga", 1.0, 0.3333, 0.4245], ["N", 0.0, 0.5, 0.4111], ["N", 0.1667, 0.8333, 0.4111], ["N", 0.0, 0.0, 0.4111], ["N", 0.1667, 0.3333, 0.4111], ["N", 0.3333, 0.6667, 0.4111], ["N", 0.3333, 0.1667, 0.4111], ["N", 0.5, 0.5, 0.4111], ["N", 0.6667, 0.8333, 0.4111], ["N", 0.5, 0.0, 0.4111], ["N", 0.6667, 0.3333, 0.4111], ["N", 0.8333, 0.6667, 0.4111], ["N", 0.8333, 0.1667, 0.4111], ["Ga", 0.0, 0.5, 0.3701], ["Ga", 0.1667, 0.8333, 0.3701], ["Ga", 0.0, 0.0, 0.3701], ["Ga", 0.1667, 0.3333, 0.3701], ["Ga", 0.3333, 0.6667, 0.3701], ["Ga", 0.3333, 0.1667, 0.3701], ["Ga", 0.5, 0.5, 0.3701], ["Ga", 0.6667, 0.8333, 0.3701], ["Ga", 0.5, 0.0, 0.3701], ["Ga", 0.6667, 0.3333, 0.3701], ["Ga", 0.8333, 0.6667, 0.3701], ["Ga", 0.8333, 0.1667, 0.3701], ["N", 0.1667, 0.6667, 0.3567], ["N", 0.3333, 1.0, 0.3567], ["N", 0.1667, 0.1667, 0.3567], ["N", 0.3333, 0.5, 0.3567], ["N", 0.5, 0.8333, 0.3567], ["N", 0.5, 0.3333, 0.3567], ["N", 0.6667, 0.6667, 0.3567], ["N", 0.8333, 1.0, 0.3567], ["N", 0.6667, 0.1667, 0.3567], ["N", 0.8333, 0.5, 0.3567], ["N", 0.0, 0.8333, 0.3567], ["N", 1.0, 0.3333, 0.3567], ["H", 0.3333, 1.0, 0.3353], ["H", 0.1667, 0.1667, 0.3353], ["H", 0.3333, 0.5, 0.3353], ["H", 0.5, 0.8333, 0.3353], ["H", 0.6667, 0.6667, 0.3353], ["H", 0.6667, 0.1667, 0.3353], ["H", 0.8333, 0.5, 0.3353], ["H", 0.0, 0.8333, 0.3353], ["H", 1.0, 0.3333, 0.3353], ["Ga", 0.9947, 0.4976, 0.999], ["Ga", 0.1672, 0.8331, 0.0008], ["Ga", 0.0048, 0.0016, 0.9991], ["Ga", 0.1699, 0.3359, 0.0026], ["Ga", 0.3383, 0.6676, 0.9973], ["Ga", 0.3338, 0.1665, 0.0], ["Ga", 0.499, 0.4997, 0.9996], ["Ga", 0.6679, 0.8278, 0.0], ["Ga", 0.5002, 0.0048, 0.0022], ["Ga", 0.669, 0.3329, 0.0028], ["Ga", 0.832, 0.6697, 0.0006], ["Ga", 0.8364, 0.1649, 0.0005], ["N", 0.1671, 0.6637, 0.0113], ["N", 0.3316, 0.9996, 0.0147], ["N", 0.1679, 0.1674, 0.0142], ["N", 0.3344, 0.5028, 0.014], ["N", 0.5033, 0.8369, 0.0124], ["N", 0.501, 0.3323, 0.013], ["N", 0.664, 0.6629, 0.015], ["N", 0.8359, 0.9982, 0.0126], ["N", 0.6737, 0.1679, 0.0147], ["N", 0.8329, 0.5029, 0.014], ["N", 0.0015, 0.8354, 0.0135], ["N", 0.9987, 0.3336, 0.0134], ["Ga", 0.1672, 0.6659, 0.0533], ["Ga", 0.3327, 0.0002, 0.0548], ["Ga", 0.1666, 0.1662, 0.0545], ["Ga", 0.3341, 0.5012, 0.0543], ["Ga", 0.5004, 0.8332, 0.0537], ["Ga", 0.4995, 0.3335, 0.0542], ["Ga", 0.6661, 0.6658, 0.0547], ["Ga", 0.8338, 0.9994, 0.0539], ["Ga", 0.668, 0.1666, 0.0551], ["Ga", 0.8338, 0.5012, 0.0545], ["Ga", 0.0001, 0.834, 0.0542], ["Ga", 0.9994, 0.3335, 0.0543], ["N", 0.0, 0.5, 0.0678], ["N", 0.1667, 0.8333, 0.0678], ["N", 0.0, 0.0, 0.0678], ["N", 0.1667, 0.3333, 0.0678], ["N", 0.3333, 0.6667, 0.0678], ["N", 0.3333, 0.1667, 0.0678], ["N", 0.5, 0.5, 0.0678], ["N", 0.6667, 0.8333, 0.0678], ["N", 0.5, 0.0, 0.0678], ["N", 0.6667, 0.3333, 0.0678], ["N", 0.8333, 0.6667, 0.0678], ["N", 0.8333, 0.1667, 0.0678], ["Ga", 0.0, 0.5, 0.1088], ["Ga", 0.1667, 0.8333, 0.1088], ["Ga", 0.0, 0.0, 0.1088], ["Ga", 0.1667, 0.3333, 0.1088], ["Ga", 0.3333, 0.6667, 0.1088], ["Ga", 0.3333, 0.1667, 0.1088], ["Ga", 0.5, 0.5, 0.1088], ["Ga", 0.6667, 0.8333, 0.1088], ["Ga", 0.5, 0.0, 0.1088], ["Ga", 0.6667, 0.3333, 0.1088], ["Ga", 0.8333, 0.6667, 0.1088], ["Ga", 0.8333, 0.1667, 0.1088], ["N", 0.1667, 0.6667, 0.1222], ["N", 0.3333, 1.0, 0.1222], ["N", 0.1667, 0.1667, 0.1222], ["N", 0.3333, 0.5, 0.1222], ["N", 0.5, 0.8333, 0.1222], ["N", 0.5, 0.3333, 0.1222], ["N", 0.6667, 0.6667, 0.1222], ["N", 0.8333, 1.0, 0.1222], ["N", 0.6667, 0.1667, 0.1222], ["N", 0.8333, 0.5, 0.1222], ["N", 0.0, 0.8333, 0.1222], ["N", 1.0, 0.3333, 0.1222], ["Ga", 0.1667, 0.6667, 0.1632], ["Ga", 0.3333, 1.0, 0.1632], ["Ga", 0.1667, 0.1667, 0.1632], ["Ga", 0.3333, 0.5, 0.1632], ["Ga", 0.5, 0.8333, 0.1632], ["Ga", 0.5, 0.3333, 0.1632], ["Ga", 0.6667, 0.6667, 0.1632], ["Ga", 0.8333, 1.0, 0.1632], ["Ga", 0.6667, 0.1667, 0.1632], ["Ga", 0.8333, 0.5, 0.1632], ["Ga", 0.0, 0.8333, 0.1632], ["Ga", 1.0, 0.3333, 0.1632], ["N", 0.0, 0.5, 0.1766], ["N", 0.1667, 0.8333, 0.1766], ["N", 0.0, 0.0, 0.1766], ["N", 0.1667, 0.3333, 0.1766], ["N", 0.3333, 0.6667, 0.1766], ["N", 0.3333, 0.1667, 0.1766], ["N", 0.5, 0.5, 0.1766], ["N", 0.6667, 0.8333, 0.1766], ["N", 0.5, 0.0, 0.1766], ["N", 0.6667, 0.3333, 0.1766], ["N", 0.8333, 0.6667, 0.1766], ["N", 0.8333, 0.1667, 0.1766], ["Ga", 0.0, 0.5, 0.2176], ["Ga", 0.1667, 0.8333, 0.2176], ["Ga", 0.0, 0.0, 0.2176], ["Ga", 0.1667, 0.3333, 0.2176], ["Ga", 0.3333, 0.6667, 0.2176], ["Ga", 0.3333, 0.1667, 0.2176], ["Ga", 0.5, 0.5, 0.2176], ["Ga", 0.6667, 0.8333, 0.2176], ["Ga", 0.5, 0.0, 0.2176], ["Ga", 0.6667, 0.3333, 0.2176], ["Ga", 0.8333, 0.6667, 0.2176], ["Ga", 0.8333, 0.1667, 0.2176], ["N", 0.1667, 0.6667, 0.231], ["N", 0.3333, 1.0, 0.231], ["N", 0.1667, 0.1667, 0.231], ["N", 0.3333, 0.5, 0.231], ["N", 0.5, 0.8333, 0.231], ["N", 0.5, 0.3333, 0.231], ["N", 0.6667, 0.6667, 0.231], ["N", 0.8333, 1.0, 0.231], ["N", 0.6667, 0.1667, 0.231], ["N", 0.8333, 0.5, 0.231], ["N", 0.0, 0.8333, 0.231], ["N", 1.0, 0.3333, 0.231], ["H", 0.3333, 1.0, 0.2524], ["H", 0.1667, 0.1667, 0.2524], ["H", 0.3333, 0.5, 0.2524], ["H", 0.5, 0.8333, 0.2524], ["H", 0.6667, 0.6667, 0.2524], ["H", 0.6667, 0.1667, 0.2524], ["H", 0.8333, 0.5, 0.2524], ["H", 0.0, 0.8333, 0.2524], ["H", 1.0, 0.3333, 0.2524], ["O", 0.9443, 0.4762, 0.9619], ["Ta", 0.1789, 0.3933, 0.892], ["O", 0.2442, 0.2158, 0.667], ["O", 0.5517, 0.8121, 0.9134], ["O", 0.5259, 0.7724, 0.6673], ["O", 0.0317, 0.0304, 0.9598], ["O", 0.6733, 0.6636, 0.925], ["O", 0.826, 0.6848, 0.9629], ["Ta", 0.9406, 0.9062, 0.814], ["O", 0.5266, 0.1921, 0.6668], ["O", 0.1511, 0.3283, 0.9643], ["O", 0.8431, 0.1491, 0.6254], ["B", 0.8346, 0.3972, 0.8523], ["O", 0.5071, 0.3204, 0.7053], ["Ta", 0.7034, 0.863, 0.6844], ["O", 0.0964, 0.6949, 0.8588], ["O", 0.035, 0.3525, 0.7958], ["B", 0.7421, 0.4811, 0.8118], ["O", 0.8516, 0.1486, 0.9597], ["B", 0.5421, 0.3136, 0.6785], ["B", 0.7628, 0.0958, 0.9365], ["O", 0.1953, 0.9801, 0.6672], ["O", 0.1339, 0.1664, 0.7487], ["B", 0.2084, 0.9771, 0.6391], ["O", 0.3112, 0.1639, 0.9619], ["Ta", 0.0476, 0.1928, 0.9395], ["O", 0.3752, 0.6777, 0.96], ["B", 0.786, 0.7076, 0.6995], ["B", 0.9159, 0.5847, 0.6936], ["B", 0.2557, 0.2009, 0.7622], ["O", 0.6808, 0.9648, 0.7148], ["B", 0.6141, 0.1714, 0.953], ["B", 0.3514, 0.9228, 0.8969], ["O", 0.1789, 0.7475, 0.7932], ["O", 0.5489, 0.9703, 0.834], ["B", 0.3123, 0.7708, 0.7911], ["O", 0.9553, 0.518, 0.6221], ["O", 0.6648, 0.5381, 0.6167], ["O", 0.2189, 0.9753, 0.8643], ["O", 0.1801, 0.5617, 0.8828], ["O", 0.9326, 0.839, 0.8534], ["B", 0.5109, 0.7579, 0.6382], ["O", 0.5912, 0.4322, 0.6622], ["O", 0.174, 0.4813, 0.705], ["O", 0.1748, 0.8618, 0.6251], ["O", 0.3792, 0.2607, 0.7473], ["O", 0.797, 0.7594, 0.6727], ["B", 0.7546, 0.0025, 0.7392], ["O", 0.3612, 0.1476, 0.8315], ["O", 0.2818, 0.1167, 0.7077], ["B", 0.6714, 0.6601, 0.8126], ["O", 0.784, 0.0118, 0.9187], ["O", 0.0077, 0.0885, 0.8299], ["B", 0.3885, 0.2333, 0.72], ["B", 0.5567, 0.959, 0.8622], ["O", 0.2457, 0.3224, 0.6233], ["O", 0.7985, 0.4506, 0.8737], ["Ta", 0.6159, 0.0292, 0.7965], ["O", 0.0159, 0.5648, 0.7061], ["O", 0.9213, 0.653, 0.9011], ["O", 0.5455, 0.6047, 0.8001], ["B", 0.0876, 0.5133, 0.691], ["O", 0.1731, 0.859, 0.9626], ["B", 0.8859, 0.0659, 0.6382], ["O", 0.484, 0.5049, 0.9622], ["B", 0.7245, 0.3232, 0.7802], ["O", 0.4511, 0.3664, 0.8116], ["O", 0.6934, 0.312, 0.963], ["O", 0.4528, 0.9535, 0.8782], ["O", 0.5058, 0.0761, 0.9672], ["O", 0.2585, 0.1711, 0.7897], ["O", 0.6687, 0.9584, 0.8745], ["B", 0.174, 0.6782, 0.8787], ["O", 0.7925, 0.4282, 0.922], ["O", 0.0712, 0.497, 0.6625], ["O", 0.8384, 0.0228, 0.6651], ["B", 0.841, 0.513, 0.8992], ["Ta", 0.2119, 0.0053, 0.9398], ["B", 0.975, 0.5224, 0.6498], ["B", 0.3105, 0.558, 0.776], ["O", 0.6671, 0.1342, 0.9307], ["O", 0.8977, 0.0646, 0.7372], ["O", 0.3558, 0.0169, 0.9161], ["O", 0.8451, 0.632, 0.7089], ["O", 0.8418, 0.3334, 0.769], ["O", 0.6901, 0.9881, 0.7646], ["Ta", 0.9789, 0.2454, 0.8291], ["B", 0.2523, 0.0192, 0.8382], ["O", 0.9762, 0.028, 0.626], ["O", 0.6389, 0.3155, 0.6256], ["O", 0.8877, 0.5521, 0.6656], ["O", 0.7101, 0.4387, 0.7845], ["O", 0.7161, 0.7522, 0.7164], ["Ta", 0.0405, 0.8174, 0.8796], ["B", 0.5587, 0.1804, 0.6395], ["O", 0.7264, 0.5839, 0.8236], ["O", 0.6365, 0.8155, 0.6241], ["O", 0.2326, 0.7895, 0.8983], ["O", 0.3819, 0.6909, 0.6264], ["B", 0.7358, 0.7156, 0.95], ["O", 0.7991, 0.1251, 0.8141], ["B", 0.167, 0.4765, 0.7337], ["O", 0.4244, 0.8965, 0.7858], ["B", 0.6406, 0.4389, 0.6361], ["O", 0.265, 0.1143, 0.625], ["O", 0.1463, 0.3273, 0.8551], ["O", 0.0706, 0.9352, 0.911], ["B", 0.2429, 0.2205, 0.6386], ["O", 0.971, 0.7607, 0.7966], ["O", 0.9624, 0.9885, 0.7779], ["B", 0.8229, 0.4181, 0.9485], ["B", 0.1076, 0.8093, 0.8018], ["Ta", 0.4856, 0.6348, 0.9356], ["O", 0.9047, 0.3244, 0.8552], ["O", 0.28, 0.5682, 0.7487], ["B", 0.9748, 0.3593, 0.7707], ["O", 0.3261, 0.4462, 0.7836], ["O", 0.1621, 0.9365, 0.8165], ["O", 0.5123, 0.0624, 0.6254], ["O", 0.1784, 0.2234, 0.912], ["B", 0.441, 0.4698, 0.7984], ["B", 0.9973, 0.0725, 0.7552], ["B", 0.3575, 0.2271, 0.8101], ["O", 0.3268, 0.6552, 0.7949], ["O", 0.7963, 0.4094, 0.8256], ["B", 0.6634, 0.9205, 0.9021], ["O", 0.7444, 0.8036, 0.8137], ["O", 0.0442, 0.3838, 0.7461], ["B", 0.239, 0.1033, 0.681], ["O", 0.0151, 0.3169, 0.914], ["O", 0.6769, 0.7921, 0.9627], ["O", 0.6129, 0.1917, 0.7862], ["O", 0.36, 0.5048, 0.9084]]}, "definitions": "The barrier for holes is the channel's valence edge less the insulator's, and that for electrons is the insulator's conduction edge less the channel's. By our own rule, the glass's valence edge passes over one filled level for every 20 anions, which in oxides usually puts it 0.2 to 0.7 eV under the highest, and with nitrogen can put it further. Its conduction edge passes over up to as many empty levels that are spread over fewer than ten atoms.", "run_times": ["r²SCAN and HSE06 on the channel's crystal (4 atoms): 11 s on 16 vCPUs (Intel Xeon).", "melt, quench and vibrations of the glass with PET-MAD, 6 runs (119 atoms): 3,123 to 4,122 s each on 4 vCPUs (AMD EPYC).", "r²SCAN relaxation of the glass in the DFT code, 6 runs (119 atoms): 272 to 992 s each on 16 vCPUs (AMD EPYC, Intel Xeon).", "levels of the glass in the DFT code, once with HSE06 and twice with dielectric-dependent PBE0, 6 runs (119 atoms): 239 to 774 s each on 16 vCPUs (AMD EPYC, Intel Xeon).", "melt and quench of the insulator on the channel with PET-MAD, 10 runs (301 atoms): 1,010 to 2,274 s each on 16 vCPUs (AMD EPYC, Intel Xeon).", "r²SCAN relaxation of the stack in the DFT code, 10 runs (391 atoms): 358 to 926 s each on 16 vCPUs (AMD EPYC, Intel Xeon)."]}